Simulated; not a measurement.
{"formula": "Cu6AuGe2", "space_group": "P-62m", "property": "optical response and colour of a metal", "method": {"name": "r²SCAN", "program": "dft", "known_error": "In our tests on 21 metals, its reflectance near 633 nm missed the measured one by 4 percentage points in the median, but by 19 to 28 in copper, TiN and AuAl₂, and in an earlier test by 38 in VN."}, "notes": ["The spectrum is that of independent particles, without local fields or spin–orbit coupling. The free electrons' damping isn't calculated, but taken as 0.1 eV. The transitions between bands are smeared by 0.1 eV, and their lifetimes, which would smooth peaks and dips, are left out.", "A reflectance is a flat surface's at normal incidence, and the colour is that of its mirror reflection in daylight. They and ε are means over polarisations. The film is free-standing and has that mean ε, and the sunlight is AM1.5G. The sphere is far smaller than the wavelength, and a value for a range is a mean over photon energy.", "r²SCAN puts the filled d bands of Cu too high, so any transitions from them begin too low, in a true metal by some tenths of an eV.", "The lowest plasmon is taken as the first energy at which ε₁ rises through zero with an ε₂ under 2, or under 5 if that zero is sharp. The strongest peak of energy loss can lie far higher. Over 8 eV ε₁ often grazes zero, so the plasmon can be many eV wide, and another zero could have counted. Its energy hasn't been tested against measurement."], "structure": {"cell": {"a": 7.144, "c": 2.721}, "sites": [["Cu", "3f", 0.3695, 0, 0], ["Cu", "3g", 0.683, 0, 0.5], ["Au", "1a", 0, 0, 0], ["Ge", "2d", "1/3", "2/3", 0.5]], "relaxed_in": "r²SCAN", "starting_structure": "a calculated one from the Alexandria database"}, "values": {"unscreened_plasma_energy_of_free_electrons_eV": 5.86, "least_unscreened_plasma_energy_over_polarisations_eV": 5.66, "polarisation_of_plasmon_and_onset": "none, as they are those of the mean ε", "lowest_plasmon_eV": 13.82, "interband_onset_eV": null, "reflectance_percent": {"450 nm": 62, "550 nm": 63, "633 nm": 68, "650 nm": 70}, "permittivity_at_633_nm": {"ε1": -12, "ε2": 14}, "interband_ε2": {"0.5 eV": 131, "0.75 eV": 97, "1 eV": 59, "1.25 eV": 30, "1.5 eV": 20, "2 eV": 13, "3 eV": 9.6, "5 eV": 7.3}, "plasmonic_quality_−ε1/ε2_at_633_nm": 0.89, "colour_CIELAB": {"L*": 84, "a*": 1, "b*": 2, "C*": 2}, "sunlight_absorbed_by_an_opaque_piece_percent": 27, "daylight_through_a_10_nm_film_percent": 27, "width_of_hyperbolic_range_eV": 0.0, "absorption_of_a_small_sphere_in_water_um2_per_um3": {"400 to 700 nm": 18, "700 to 1350 nm": 2.9}, "mean_interband_ε2_from_800_to_2500_nm": 64}, "ground_state": {"method": "r²SCAN", "program": "dft", "energy_above_hull_meV_per_atom": 97, "magnetic_order": "none"}, "notes_on_the_results": {"notes": ["The free electrons' plasma energy is 5.86 eV (5.7 across c and 6.3 along c). With the transitions between bands, the lowest plasmon lies at 13.82 eV, where the mean ε₁ rises through zero and ε₂, with the free electrons' part, is 1.2.", "Up to 8 eV, the mean ε₂ of the transitions between bands has a local peak of 132 at 0.5 eV. It is already over 1 at 0.3 eV, the lowest energy that is looked at, so no onset is given. A clear window, in which it stays under 1 just above the plasmon, is looked for only where the plasmon lies under 5 eV.", "At 633 nm, by axis, ε is −8.0 + 14i across c and −22 + 15i along c. Depending on the polarisation, it reflects 62% across c and 80% along c, a contrast of 18 points.", "The absorption of a small sphere of it in water has no strong, clear peak between 0.5 and 5 eV, but rises to 72 μm² per μm³ by 5 eV. The sphere's plasmon needs ε₁ near −3.5 and a small ε₂."]}, "run_times": {"this_property": ["r²SCAN single point with independent-particle optics (9 atoms, 576 k-points, 121 bands, k·p interpolation between the k-points): 2.9 min on 4 vCPUs (Intel Xeon)."]}}